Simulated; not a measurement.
{"formula": "Ti6ZnSb", "space_group": "P-6m2", "property": "relaxed structure and formation energy", "method": {"name": "r²SCAN", "program": "dft", "known_error": "On alloys and other crystals with few anions or none in our tests, it missed measured formation enthalpies by 0.05 eV per atom and volumes by 1.5% on average. Its competing phases and elements may have used any of our builds. Put on one zero, their energies agreed within 0.13 meV per atom in nine of ten, but about one magnetic run in fifty ended in another state."}, "notes": ["A learned potential took the relaxation's first steps, and DFT finished it. No distortion of lower symmetry was looked for, except any that an order of spins or orbitals brings, so the crystal may be unstable against one.", "The values with spin–orbit coupling rest on a further run, with no atom moved and the spins started along c. All the others leave it out.", "The hull is built from a list of measured and predicted phases of these elements, in the same method. Most of those were relaxed by a learned potential and then loosely by DFT, which in a few left the potential's cell as it was.", "In our tests the cohesive energies of 22 transition metals missed by 0.4 eV per atom on average, and a compound carries its elements' errors in proportion.", "The states at the Fermi level are averaged over about 0.1 eV.", "A label such as Ti1 counts that element's sites, in the structure's order.", "The formation energy is relative to ω-Ti (lower in r²SCAN than its usual form), hcp Zn and rhombohedral Sb."], "caution": "Some of these results are doubtful; see the notes after them.", "structure": {"cell": {"a": 5.765, "c": 4.703}, "sites": [["Ti", "3j", 0.4998, 0.5002, 0], ["Ti", "3k", 0.8349, 0.1651, 0.5], ["Zn", "1a", 0, 0, 0], ["Sb", "1d", "1/3", "2/3", 0.5]], "relaxed_in": "r²SCAN", "before_relaxation": {"source": "a calculated one from the Alexandria database", "space_group": "P-6m2", "cell": {"a": 5.782, "c": 4.719}, "sites": [["Ti", "3j", 0.5006, 0.4994, 0], ["Ti", "3k", 0.8337, 0.1663, 0.5], ["Zn", "1a", 0, 0, 0], ["Sb", "1d", "1/3", "2/3", 0.5]]}}, "values": {"formation_energy_eV_per_atom": -0.26, "energy_above_hull_meV_per_atom": 29, "cohesive_energy_eV_per_atom": 4.28, "band_gap_eV": 0.0, "states_at_fermi_level_per_eV_per_atom": 0.74, "unenhanced_sommerfeld_coefficient_mJ_per_K2_per_mol_of_atoms": 1.75, "density_g_per_cm3": 5.82, "volume_Å3_per_atom": 16.92, "magnetic_order": "antiferromagnetic", "kind_of_order_is_decided_in_this_method": false, "net_moment_μB_per_formula_unit": 0.0, "formation_energy_with_spin_orbit_eV_per_atom": -0.259, "band_gap_with_spin_orbit_eV": 0.0, "states_at_fermi_level_with_spin_orbit_per_eV_per_atom": 0.74, "dimensions_of_bonding": 3, "is_polar": false, "nearest_neighbours_Å": {"Ti–Ti": 2.86, "Ti–Zn": 2.87, "Ti–Sb": 2.88}, "neighbours": {"Ti1": "2 Sb at 2.88 Å, 8 Ti (2 at 2.88 and 6 at 2.89 Å) and 2 Zn at 2.88 Å [anticuboctahedron]", "Ti2": "8 Ti (2 at 2.86, 4 at 2.89 and 2 at 2.91 Å), 2 Zn at 2.87 Å and 2 Sb at 2.88 Å [anticuboctahedron]", "Zn": "12 Ti (6 at 2.87 and 6 at 2.88 Å) [anticuboctahedron]", "Sb": "12 Ti at 2.88 Å [anticuboctahedron]"}, "lowest_mixture_of_other_formulas": [{"formula": "Ti3Sb", "space_group": "Pm-3n", "share_of_atoms": 0.5, "formation_energy_eV_per_atom": -0.444, "structure_is_from": "the Materials Project"}, {"formula": "Ti2Zn", "space_group": "I4/mmm", "share_of_atoms": 0.375, "formation_energy_eV_per_atom": -0.18, "structure_is_from": "the Materials Project"}, {"formula": "Ti", "share_of_atoms": 0.125}], "energy_above_that_mixture_meV_per_atom": 29}, "notes_on_the_results": {"notes": ["Another structure of this formula, one from OQMD in space group Pm-3, lies 1 meV per atom below the crystal, which counts as a tie, and has nearly the same volume.", "The magnetic order is undecided, since the lowest states are too close to rank with confidence. Only some starts reach its moments, and DFT often gives such a metal moments that the real one lacks, so this one's may not be real."]}, "run_times": {"relaxation_and_ground_state": ["The learned potential PET-MAD, first guess at the structure, which DFT may not use (8 atoms): 10 s on 4 vCPUs (Intel Xeon).", "r²SCAN single point, 10 runs: from 16 s (8 atoms, 288 k-points, light settings) to 90 s (8 atoms, 80 k-points, spin-polarised) on 4 vCPUs (Intel Xeon), summing to 7.7 min.", "r²SCAN single point, 4 runs (16 atoms, spin-polarised): from 19 s (144 k-points, light settings) to 1.9 min (550 k-points) on 16 vCPUs, summing to 3.2 min.", "r²SCAN relaxation, 2 runs (8 atoms, 392 k-points): 24 s (2 steps) and 33 s (4 steps) on 4 vCPUs (Intel Xeon).", "r²SCAN single point with band energies (16 atoms, 550 k-points, bands at 174 k-points, spin-polarised): 62 s on 16 vCPUs (AMD EPYC).", "r²SCAN single point with density of states (16 atoms, 90 k-points, 720-point k-mesh for the density of states, spin-polarised): 48 s on 16 vCPUs (Intel Xeon).", "r²SCAN+SOC single point with density of states (16 atoms, 90 k-points, 720-point k-mesh for the density of states): 1.7 min on 16 vCPUs (AMD EPYC).", "Together these used 2.4 vCPU-hours."]}}